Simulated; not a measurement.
{"formula": "VO(PO4)", "space_group": "C2/c", "property": "band gap", "method": {"name": "HSE06, without phonons or spin–orbit coupling, but for the values that name the coupling", "program": "dft", "known_error": "In our tests on 25 oxides of early transition metals to which it gave 2 to 4 eV, HSE06 missed the measured gap, mostly an edge of absorption, by 0.4 eV on average, and was usually too wide."}, "notes": ["HSE06's band edges were sought on its k-mesh, at points where the ground state's bands lie at or near their edges, and where its own levels pointed to a narrower gap. So a place that symmetry doesn't fix is usually taken from those bands, and is only rough.", "Coordinates of k are in the reciprocal axes of the conventional cell."], "values": {"band_gap_eV": 2.36, "gap_type": "indirect, but nearly direct", "valence_top_at": "near k = (0.36, 0, 0.25)", "conduction_bottom_at": "zone-boundary point k = (0.5, 0.5, 0)", "least_direct_gap_eV": 2.39, "least_direct_gap_at": "zone-boundary point k = (0.5, 0.5, 0)", "band_gap_with_spin_orbit_eV": 2.36}, "structure": {"cell": {"a": 7.15, "b": 7.192, "c": 6.976, "beta": 118.98}, "sites": [["V", "4a", 0, 0, 0], ["P", "4e", 0, 0.376, 0.25], ["O", "4e", 0, 0.9404, 0.25], ["O", "8f", -0.0004, 0.2517, 0.0697], ["O", "8f", 0.1964, 0.5009, 0.3483]], "relaxed_in": "r²SCAN", "starting_structure": "a calculated one from the Materials Project"}, "ground_state": {"method": "r²SCAN", "program": "dft", "energy_above_hull_meV_per_atom": 74, "band_gap_eV": 1.48, "magnetic_order": "none"}, "notes_on_the_results": {"notes": ["Spin–orbit coupling doesn't change the gap in r²SCAN on this structure, and so is taken not to change HSE06's.", "The remaining notes are on the crystal's structure and ground state.", "The crystal lies 74 meV per atom above another structure of this formula, a measured one (COD 1526138) in space group Pnma."]}, "run_times": {"this_property": ["HSE06 single point with band energies (14 atoms, 128 k-points, bands at 1 k-point): 19 s on 16 vCPUs (AMD EPYC).", "r²SCAN+SOC single point with band energies (14 atoms, 64 k-points, with a search for the band edges over many further k-points): 14 s on 16 vCPUs (AMD EPYC).", "Together these used 8.8 vCPU-minutes.", "Of these, the runs added for a study of the band edges with spin–orbit coupling (methods run: r²SCAN+SOC) used 3.7 vCPU-minutes.", "A calculation may also rest on runs that weren't added for it."]}}